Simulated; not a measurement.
{"material": "amorphous La₅₆Al₃₃Zr₁₁ oxide", "nominal_atomic_percent": {"Al": 12.92, "La": 21.92, "O": 60.86, "Zr": 4.31}, "how_its_cells_were_made": "The learned potential PET-MAD-S 1.6 cooled 6 melts of about 100 atoms (starting temperature 3700 to 4000 K) at 82 to 87 K/ps, with its pressure corrected to DFT's, to 45% of their starting temperature, and then to 300 K in a few ps. VASP, in r²SCAN+rVV10 without spin, then relaxed each glass's atoms and volume at 0 K. Springs kept the hot anions from pairing. So fast a quench leaves more disorder than a real glass has, and the composition may really crystallise or unmix.", "cell": "Number 2 of 6. One cell's values scatter about the glass's.", "atoms_in_the_cell": {"Al": 13, "La": 23, "O": 62, "Zr": 4}, "structure": {"method": "A learned potential's quench, last relaxed in r²SCAN+rVV10 by our DFT code.", "cubic_cell_side_angstrom": 11.419, "positions_angstrom": {"Al": [[9.05, 8.07, 3.46], [2.1, 11.39, 5.12], [11.1, 8.84, 9.96], [2.18, 10.18, 1.94], [0.09, 3.17, 8.15], [4.77, 4.79, 1.52], [10.77, 7.68, 7.25], [2.14, 2.71, 5.67], [4.07, 9.44, 4.23], [8.27, 8.76, 9.06], [9.07, 7.26, 0.29], [2.08, 6.71, 1.86], [2.36, 3.86, 1.3]], "La": [[10.52, 3.79, 0.27], [5.91, 7.76, 1.62], [5.89, 3.34, 10.42], [8.5, 2.21, 5.91], [5.97, 10.76, 7.64], [2.3, 4.93, 9.72], [3.05, 9.26, 10.33], [3.88, 5.79, 4.4], [8.99, 1.01, 9.5], [0.52, 10.93, 7.71], [6.67, 11.0, 4.02], [7.9, 5.1, 2.56], [8.84, 4.78, 8.39], [11.37, 1.63, 3.22], [11.02, 5.22, 5.2], [5.72, 7.05, 9.43], [5.58, 3.73, 6.97], [3.09, 7.93, 7.17], [1.08, 0.87, 11.11], [7.26, 6.89, 5.84], [9.88, 10.26, 1.25], [7.84, 1.77, 1.59], [0.93, 8.56, 4.46]], "O": [[5.01, 10.18, 5.49], [7.15, 8.17, 7.85], [9.28, 6.44, 4.04], [4.91, 1.39, 8.02], [3.37, 7.95, 4.76], [10.94, 10.56, 10.25], [1.4, 6.4, 3.49], [6.15, 6.39, 3.69], [7.37, 10.82, 1.56], [8.07, 8.99, 4.59], [9.14, 0.53, 3.73], [2.41, 0.03, 9.26], [3.81, 4.02, 0.23], [7.65, 4.55, 6.08], [7.73, 11.24, 6.05], [0.73, 3.25, 4.74], [4.93, 6.24, 6.59], [9.97, 1.16, 0.64], [3.72, 3.55, 5.44], [8.38, 7.88, 1.83], [11.22, 1.65, 9.0], [5.06, 9.54, 2.78], [5.23, 9.2, 11.31], [2.61, 10.29, 3.66], [3.43, 3.92, 2.71], [1.7, 3.43, 7.44], [0.66, 11.04, 1.8], [7.91, 7.74, 10.48], [2.14, 1.12, 6.62], [4.11, 3.74, 8.81], [9.44, 3.33, 2.68], [1.11, 8.63, 8.95], [5.94, 3.59, 2.33], [6.04, 1.11, 11.23], [3.2, 10.95, 0.72], [10.0, 0.45, 6.82], [1.08, 2.69, 1.37], [10.3, 3.57, 6.92], [10.68, 9.12, 6.26], [10.36, 9.2, 3.36], [6.62, 5.02, 8.89], [11.16, 4.41, 9.42], [10.54, 8.17, 0.05], [8.29, 3.03, 10.99], [2.11, 2.63, 10.12], [4.48, 9.17, 8.5], [2.72, 1.46, 4.25], [2.02, 8.46, 1.51], [6.14, 2.07, 4.88], [1.51, 5.37, 0.79], [0.81, 6.95, 6.48], [9.26, 5.59, 0.62], [3.41, 6.93, 9.6], [6.07, 5.59, 0.55], [9.6, 6.42, 6.89], [0.31, 11.29, 4.83], [3.87, 6.36, 1.96], [7.77, 2.46, 8.09], [2.13, 9.91, 6.2], [7.91, 10.45, 9.23], [5.17, 0.86, 2.54], [9.95, 8.32, 8.73]], "Zr": [[9.62, 10.59, 5.28], [3.02, 1.85, 8.45], [5.36, 11.03, 0.88], [4.56, 2.38, 3.67]]}}, "density": {"method": "The volume that VASP's r²SCAN+rVV10 gave after the learned potential's quench.", "known_error": "It was 4% from the measured density (root mean square) in 45 oxide glasses and dense films.", "g_per_cm3": 5.47}, "thermal_conductivity": {"method": "Calculated by the harmonic theory of Allen and Feldman, in r²SCAN+rVV10 without spin, by our plane-wave PAW DFT code. That relaxed the cell's atoms again at its volume, to 0.003 eV/Å, and found its force constants by perturbation theory, at 500 eV and Γ. They were interpolated to 4×4×4 wavevectors, with the long-ranged forces of the Born charges. A mode's diffusivity sums its couplings to the others by the heat flux, and we gave that sum's delta function a Gaussian's standard deviation of 0.99 meV, which is four spacings of the lower half of the modes. The modes have Bose–Einstein statistics, and the structure is frozen at every temperature. Anharmonicity, the long free paths of sound waves, any electrons' heat and a film's interfaces are left out.", "known_error": "It usually reads low, and it failed its check on films. For about 55 bulk oxide glasses at room temperature, it gave a median 0.8 of the measured value, and 0.65 to 1.1 for eight in ten. About a quarter of those were measured as diffusivities, which we multiplied by our own heat capacities. For 19 oxide and nitride films the median was 0.8 too, but that range was 0.5 to 1.6, and it predicted the changes between one laboratory's films no better than assuming none. In–Zn and In–Ga–Zn oxides read 0.45 to 0.75, and no oxide of Hf or Zr could be checked. Other temperatures are nearly unchecked, and the cold values can be much lower still, as Si₃N₄'s was at 100 K.", "at_300_k_w_per_m_k": 0.782, "along_x_y_and_z_at_300_k_w_per_m_k": [0.764, 0.805, 0.779], "by_temperature_w_per_m_k": {"100 K": 0.401, "150 K": 0.554, "200 K": 0.66, "250 K": 0.732, "300 K": 0.782, "400 K": 0.844, "500 K": 0.877, "600 K": 0.897}}, "dielectric_response": {"method": "Perturbation theory in r²SCAN+rVV10 by our DFT code, on a shifted 2×2×2 mesh, with the ions' part from the harmonic modes at Γ. One soft mode can dominate that part in a cell.", "known_error": "These weren't themselves checked against measurements. In 356 oxide cells both constants were a median 2% above those of a method in VASP, whose static constant erred by about 25% against measured oxides. That one was 1.6 to 1.8 times too high for five of nine films with much La or Zr, and only 0.4 to 0.6 of the four highest measured constants, those of Nb₂O₅, SrTa₂O₆, LaLuO₃ and a bismuth borate.", "electronic_dielectric_constant": 3.91, "static_dielectric_constant": 20.1, "mean_born_charges_e": {"Al": 2.75, "La": 4.03, "O": -2.38, "Zr": 4.73}}, "run_times": ["r²SCAN+rVV10 relaxation, perturbation theory with a field and Allen–Feldman sums in our DFT code (102 atoms): 717 s on 16 vCPUs (Intel Xeon)."]}